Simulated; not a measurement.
{"formula": "Fe3ZnSb12", "space_group": "R-3", "property": "Mössbauer parameters", "of": {"nucleus": "121Sb"}, "method": {"name": "r²SCAN", "program": "dft", "known_error": "In our tests its isomer shifts missed 16 measured ones by 0.5 mm/s on average, and its quadrupole couplings missed 83 measured ones of various elements, three of them Sb's, by 10% in the median."}, "notes": ["The parameters are for atoms at rest. Velocities are for the γ ray of 37.13 keV. The coupling is eQVzz, for the ground level's tabulated quadrupole moment Q of −543 mb (Stone, IAEA, INDC(NDS)-0833, 2021). A site's number counts its element's sites in the structure's order.", "The hyperfine field rests on the calculated magnetic order, leaves out its orbital and dipolar parts, and isn't given as a value. At Sb in Pd₂MnSb it was 15% too large (Phys. Rev. C 13, OSTI 7362589).", "The isomer shift is against InSb, from the density at the nucleus by a straight line that is fitted to the measured shifts of 16 sites. In our tests that line put InSb itself at +0.47 mm/s, and not at zero. How well it ranks similar crystals hasn't been tested.", "Spin–orbit coupling is left out, which can move the gradients at and beside Sb. In our tests it moved some heavy elements' by next to nothing, and Bi's in Bi₂Se₃ by over half.", "The gradients are those of the magnetic state, whose order, uneven filling of the orbitals or slight distortion can give a site a gradient or an asymmetry that the structure's symmetry forbids.", "The remaining notes are on the crystal's structure and ground state.", "r²SCAN puts the magnetic metals Cr, Fe and Co too low in energy beside many of their compounds, so one that has been made can seem unstable, most of all where that element is among its competing phases.", "r²SCAN can give a metal moments that are too large, or that the real one lacks, and can choose the wrong order."], "structure": {"cell": {"a": 13.139, "c": 8.063}, "sites": [["Fe", "9d", 0.5, 0, 0.5], ["Zn", "3b", 0, 0, 0.5], ["Sb", "18f", 0.0084, 0.1829, 0.3236], ["Sb", "18f", 0.0596, 0.7837, 0.1166]], "relaxed_in": "r²SCAN", "starting_structure": "a calculated one, made by putting other elements into a structure from the Materials Project or the Crystallography Open Database and relaxing it with the learned potential PET-OMat"}, "values": {"sites": {"Sb1": {"isomer_shift_mm_per_s": -1.37, "quadrupole_coupling_mm_per_s": 6.8, "Vzz_1e21_V_per_m2": -15.5, "asymmetry": 0.52, "Vzz_axis": "towards a neighbouring Fe", "contact_hyperfine_field_T": null}, "Sb2": {"isomer_shift_mm_per_s": -0.83, "quadrupole_coupling_mm_per_s": 8.83, "Vzz_1e21_V_per_m2": -20.1, "asymmetry": 0.54, "Vzz_axis": "at 25° to its shortest bond (to Fe)", "contact_hyperfine_field_T": null}}, "mean_isomer_shift_mm_per_s": -1.1}, "ground_state": {"method": "r²SCAN", "program": "dft", "energy_above_hull_meV_per_atom": 85, "magnetic_order": "antiferromagnetic"}, "notes_on_the_results": {"notes": ["At Sb1 the calculation gives a contact hyperfine field of size 12.0 T.", "At Sb2 the calculation gives a contact hyperfine field of size 1.9 T.", "By Löwdin's projections, Sb1's valence shell holds 1.77 s and 3.40 p electrons, of which the p orbital along the axis of Vzz holds 1.23 electrons, and the two across it 1.09 each on average; Sb2's valence shell holds 1.73 s and 3.32 p electrons, of which the p orbital along the axis of Vzz holds 1.23 electrons, and the two across it 1.04 each on average. These counts move charge from anions to cations, so they compare only between sites with like neighbours, and to about 0.03 electron. In our tests an imbalance of under 0.2 electron followed the gradient poorly. In a few test crystals an s electron was worth about −19 mm/s of shift, and a p electron +1."]}, "run_times": {"this_property": ["r²SCAN single point with electric field gradients, 2 runs (32 atoms, spin-polarised): 3.9 min (81 k-points) and 5.8 min (128 k-points) on 16 vCPUs (AMD EPYC).", "r²SCAN single point (32 atoms, 108 k-points, spin-polarised): 5.6 min on 16 vCPUs (AMD EPYC).", "Together these used 4.1 vCPU-hours."]}}